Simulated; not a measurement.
{"formula": "CsYCdSe3", "space_group": "Cmcm", "property": "point defect", "of": {"defect": "Cs vacancy"}, "method": {"name": "DD-RSH-CAM supercell at one k-point, with the atoms held where r²SCAN+rVV10 left them after a search in PBEsol, and corrected for its size", "program": "VASP 6.6.1, with our DFT code for the band gap and the permittivities, and pydefect 0.10.1 for the correction"}, "notes": ["Charges from +1 to −1 were calculated, in a supercell of 48 atoms whose images lie 10.2 Å apart. There, at one mean-value k-point, away from Γ, VASP relaxed five defect structures with PBEsol, and then, with r²SCAN+rVV10, the best at each charge that the defect held. A relaxation stops, often at its first step in the second functional, once it is predicted to gain under 4 meV more in the first or 8 meV in the second, and that gain is counted. One that runs out of steps may have up to 50 meV left. The size correction (after Kumagai and Oba) uses a static permittivity of 7.0 to 13.3 by axis.", "The remaining notes are on the crystal's structure and ground state.", "The gap in r²SCAN+rVV10 is typically 20 to 30% too narrow, by our tests."], "caution": "Some of these results are doubtful; see the notes after them.", "structure": {"cell": {"a": 4.247, "b": 15.82, "c": 11.094}, "sites": [["Cs", "4c", 0, 0.2571, 0.25], ["Y", "4a", 0, 0, 0], ["Cd", "4c", 0, 0.5431, 0.25], ["Se", "4c", 0, 0.9407, 0.25], ["Se", "8f", 0, 0.379, 0.5444]], "relaxed_in": "r²SCAN+rVV10", "starting_structure": "a measured one from the Crystallography Open Database"}, "values": {"host_band_gap_eV": 3.78, "stable_charges": [0, -1], "further_charges_may_be_stable": true, "transition_levels": [{"charges": "0/-1", "above_valence_band_eV": 0.57, "below_conduction_band_eV": 3.21}]}, "ground_state": {"method": "r²SCAN+rVV10", "program": "our DFT code", "energy_above_hull_meV_per_atom": 0, "magnetic_order": "none"}, "notes_on_the_results": {"notes": ["VASP then ran DD-RSH-CAM on two of the defect's structures and on the perfect cell, with the atoms held. Those are the states that were stable in r²SCAN or might become so, and the hybrid hasn't tested any other charge. The valence-band top is the perfect cell's highest level, moved by r²SCAN's step from its k-point to the true top, and the gap of 3.8 eV is DD-RSH-CAM's by our DFT code. DD-RSH-CAM's share of exact exchange falls from 100% at short range to 20% at long range, which is the inverse of the crystal's electronic permittivity, and is half way between at 0.4 Å.", "As the Fermi level rises through the gap, the defect's charge goes from 0 to −1. (0/−1) lies 0.57 eV above the valence-band top and 3.21 eV below the conduction-band bottom. No positive state was found to be stable in the gap (but no starting structure put a second hole into the first one's distortion).", "Counting from the valence-band top, the study from r²SCAN+rVV10's energies, in HSE06's gap of 3.1 eV, has (0/−1) at 0.48 eV. That puts (0/−1) 2.66 eV below HSE06's conduction-band bottom. That study's energy at a charge of 0 isn't plain r²SCAN's, whose self-interaction tends to spread a carrier. The trapped hole's energy is taken from its orbital, as calculated in the same structure without that carrier.", "At a charge of −1, its 8 nearest Se (at first 3.60 to 3.79 Å away) move about 0.05 Å outwards, its 2 nearest Cd (at first 4.00 Å away) move about 0.05 Å inwards, and its 2 nearest Cs (at first 4.25 Å away) move about 0.2 Å inwards. At a charge of 0, with one unpaired electron and 90% of the atoms' spin on two Se, its 8 nearest Se (at first 3.60 to 3.79 Å away) move by up to 0.2 Å outwards, its 2 nearest Cd (at first 4.00 Å away) move by under 0.05 Å on average, and its 2 nearest Cs (at first 4.25 Å away) move about 0.15 Å inwards.", "With self-interaction taken out, the study in r²SCAN traps a hole 0.48 eV from the valence-band top, at a charge of 0. Methods can differ by half an eV or more on such a carrier, even on one structure.", "The study in r²SCAN has these doubts, which the hybrid hasn't tested. With the Fermi level at the conduction-band bottom, Cd on Cs's site and a distant vacancy of Cd together cost 0.9 eV less, so there this vacancy may turn into such a pair."], "on_the_method": {"known_error": "This sort of defect wasn't checked systematically, but donors' levels deeper than 0.1 eV were 0.4 eV from measured ones on average, and anion vacancies' 0.2 eV."}}, "run_times": {"this_property": ["Our DFT code, r²SCAN DFPT permittivity and Born charges with their ground state (12 atoms, 40 k-points, further k-points of its own for the field's response): 32 s on 16 vCPUs (AMD EPYC).", "Our DFT code, RPA@r²SCAN dielectric matrix at one q-point with its ground state (12 atoms, 3 k-points, 1,555 empty bands, 150 eV screening cutoff): 29 s on 16 vCPUs (AMD EPYC).", "Our DFT code, DD-RSH-CAM single point (12 atoms, 24 k-points): 56 s on 16 vCPUs (AMD EPYC).", "Our DFT code, DD-RSH-CAM's screened stand-in single point with band energies (12 atoms, 24 k-points, bands at 1 k-point): 69 s on 16 vCPUs (AMD EPYC).", "Our DFT code, r²SCAN single point, 2 runs (12 atoms): 15 s (24 k-points) and 19 s (120 k-points) on 4 vCPUs (AMD EPYC).", "Our DFT code, r²SCAN single point with band energies (12 atoms, 24 k-points, bands at 49 k-points): 9 s on 16 vCPUs (Intel Xeon).", "Our DFT code, r²SCAN single point with band energies (12 atoms, 24 k-points, bands at 8 k-points): 12 s on 4 vCPUs (AMD EPYC).", "Our DFT code, HSE06 single point with band energies (12 atoms, 24 k-points, bands at 1 k-point): 77 s on 16 vCPUs (AMD EPYC).", "Our DFT code, r²SCAN single point with band energies (12 atoms, 81 k-points, bands at 4 k-points): 21 s on 4 vCPUs (Intel Xeon).", "Our DFT code, r²SCAN DFPT Γ-point phonons, permittivity and Born charges with their ground state (12 atoms, 40 k-points, further k-points of its own for the field's response): 59 s on 16 vCPUs (AMD EPYC).", "pydefect, finite-size charge corrections, 13 runs: 1 to 3 s each on 4 vCPUs, summing to 26 s.", "Its runs, timed or not, include those on the perfect crystal, and the semilocal search for the defect's structures."]}}